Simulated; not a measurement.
{"formula": "La2ZnRuO6", "space_group": "R-3", "property": "band gap and magnetic moments under pressure", "method": {"name": "r²SCAN, from cells of slightly less and more volume with the shape and atoms relaxed, at 0 K", "program": "dft", "known_error": "In our tests of r²SCAN on nine mostly stiff crystals without moments, the gap's dE/d ln V was on average 1.0 eV from the measured one and its dE/dP 7 meV per GPa, though a soft crystal's error per GPa can be many times that, and those tests say nothing of a magnet's slopes."}, "notes": ["The remaining notes are on the crystal's structure and ground state.", "r²SCAN can choose the wrong magnetic order, or give one to a crystal that really has none."], "caution": "Some of these results are doubtful; see the notes after them.", "structure": {"cell": {"a": 5.707, "c": 13.172}, "sites": [["La", "6c", 0, 0, 0.2519], ["Zn", "3a", 0, 0, 0], ["Ru", "3b", 0, 0, 0.5], ["O", "18f", 0.0057, 0.4224, 0.2482]], "relaxed_in": "r²SCAN", "starting_structure": "a calculated one from the Alexandria database"}, "values": {"gap_slope_with_pressure_meV_per_GPa": -1.1, "gap_slope_with_log_volume_eV": 0.2, "least_direct_gap_slope_with_log_volume_eV": -0.37, "log_moment_slope_with_log_volume": 0.05, "hydrostatic_bulk_modulus_GPa": 172}, "ground_state": {"method": "r²SCAN", "program": "dft", "energy_above_hull_meV_per_atom": 11, "band_gap_eV": 0.42, "magnetic_order": "ferromagnetic"}, "notes_on_the_results": {"notes": ["With 2% less and more volume (steps of 0.02 in ln V), and the shape and atoms relaxed, in the same magnetic order, the pressure changes by +3.61 and −3.28 GPa, which is a bulk modulus of 172 GPa. Each 1% of volume changes a by 0.28% and c by 0.43%.", "The r²SCAN gap changes by −4 meV when squeezed and by +4 meV when stretched, so dE/d ln V is 0.20 eV and dE/dP is −1.1 meV per GPa.", "The least direct gap changes by +8 meV when squeezed and by −7 meV when stretched, so its dE/d ln V is −0.37 eV and its dE/dP is 2.1 meV per GPa.", "The integral of the spin density's size, which is 0.21 μB per atom, changes by −0.10% when squeezed and by +0.11% when stretched, so d ln m/d ln V is 0.05. The net moment doesn't change.", "A slope of under 1 eV in the volume is within the method's error, so even its sign is unsure.", "The remaining notes are on the crystal's structure and ground state.", "Without a U, the gap in r²SCAN of a compound with moments on an open d shell can be several times too narrow.", "The ground state leaves out spin–orbit coupling, which is strong on Ru, and can change or remove the moments, and with them the order and any gap."]}, "run_times": {"this_property": ["r²SCAN relaxation in a fixed cell, 5 runs (10 atoms, 7×7×7 k-mesh, spin-polarised): from 12 s (4 steps) to 17 s (3 steps) on 16 vCPUs, summing to 72 s.", "r²SCAN single point with band energies, 3 runs (10 atoms, 7×7×7 k-mesh, bands at 51 k-points, spin-polarised): 8 to 9 s each on 16 vCPUs, summing to 25 s.", "Together these used 26 vCPU-minutes."]}}